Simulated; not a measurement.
{"formula": "SrYMg6", "space_group": "Amm2", "property": "electric field gradients and quadrupole couplings", "method": {"name": "r²SCAN", "program": "dft", "known_error": "In our tests on 74 crystals, 83 quadrupole couplings of various elements lay typically 10% from the measured ones, and within 25% four times in five, though small ones can be far off."}, "notes": ["The gradients are for atoms at rest. Vzz is the tensor's principal value of largest size. A coupling is the size of eQVzz/h, for the isotope's tabulated quadrupole moment Q (Stone, IAEA, INDC(NDS)-0833, 2021). A site's number counts its element's sites in the structure's order."], "caution": "Some of these results are doubtful; see the notes after them.", "structure": {"cell": {"a": 5.251, "b": 7.052, "c": 11.745}, "sites": [["Sr", "2a", 0, 0, 0], ["Y", "2b", 0.5, 0, 0.3121], ["Mg", "2a", 0, 0, 0.4879], ["Mg", "2b", 0.5, 0, 0.8118], ["Mg", "4d", 0, 0.2325, 0.7417], ["Mg", "4e", 0.5, 0.2212, 0.5727]], "relaxed_in": "r²SCAN", "starting_structure": "a calculated one from the Materials Project"}, "values": {"sites": {"Sr": {"Vzz_1e21_V_per_m2": -1.77, "asymmetry": 0.69, "isotope": "87Sr", "quadrupole_coupling_size_MHz": 13.0, "highest_NQR_line_MHz": 2.08}, "Y": {"Vzz_1e21_V_per_m2": 3.75, "asymmetry": 0.49}, "Mg1": {"Vzz_1e21_V_per_m2": -0.59, "asymmetry": 0.6, "Vzz_axis": "along a", "isotope": "25Mg", "quadrupole_coupling_size_MHz": 2.84, "highest_NQR_line_MHz": 0.804}, "Mg2": {"Vzz_1e21_V_per_m2": -1.03, "asymmetry": 0.84, "Vzz_axis": "along b (towards a neighbouring Y)", "isotope": "25Mg", "quadrupole_coupling_size_MHz": 4.96, "highest_NQR_line_MHz": 1.35}, "Mg3": {"Vzz_1e21_V_per_m2": -0.41, "asymmetry": 0.71, "Vzz_axis": "along a", "isotope": "25Mg", "quadrupole_coupling_size_MHz": 1.98, "highest_NQR_line_MHz": 0.549}, "Mg4": {"Vzz_1e21_V_per_m2": -1.25, "asymmetry": 0.44, "Vzz_axis": "towards a neighbouring Y", "isotope": "25Mg", "quadrupole_coupling_size_MHz": 5.99, "highest_NQR_line_MHz": 1.74}}}, "ground_state": {"method": "r²SCAN", "program": "dft", "energy_above_hull_meV_per_atom": 67, "magnetic_order": "none"}, "notes_on_the_results": {"notes": ["At Sr and Y, a coarser mesh of k-points may change the gradient by up to a quarter, or by 0.04 × 10²¹ V/m² where it is small.", "Where the asymmetry is near 1, Vzz's sign and axis say little.", "The remaining notes are on the crystal's structure and ground state.", "Learned potentials relaxed some other structures of this formula and put them higher, and DFT didn't calculate them, so one may still be lower."]}, "run_times": {"this_property": ["r²SCAN single point with electric field gradients, 2 runs (8 atoms): 12 s (864 k-points) and 25 s (1,872 k-points) on 16 vCPUs (AMD EPYC)."]}}